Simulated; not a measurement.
{"formula": "BiSe2", "space_group": "C2/m", "property": "spin–orbit splittings at the band edges", "method": {"name": "r²SCAN with spin–orbit coupling", "program": "dft", "known_error": "In our tests on 11 semiconductors with no atom heavier than tellurium, r²SCAN's split-off energies were typically 5% under the measured ones (in Carrier and Wei, arXiv:cond-mat/0403409), while its gaps are usually too narrow, and its spin splittings have had only one test against measurement (Sakano et al., arXiv:1205.3005)."}, "notes": ["The bands, and so the gap, were made self-consistent with spin–orbit coupling, with no atom moved.", "The crystal has an inversion, which with time reversal keeps every level twofold, so no band's spins are split.", "Coordinates of k are in the reciprocal axes of the conventional cell.", "The remaining notes are on the crystal's structure and ground state.", "The ground state's two gaps alone don't show whether spin–orbit coupling has inverted the bands.", "Without spin–orbit coupling, the gap in r²SCAN+rVV10 of a compound of Pb, Bi or Po can be far wider than the real one, as it is in PbTe and Bi₂Te₃."], "caution": "Some of these results are doubtful; see the notes after them.", "values": {"r²SCAN_gap_without_the_coupling_eV": 0.47, "r²SCAN_gap_with_the_coupling_eV": 0.41, "valence_top_at": "near k = (0.4, 0.28, 0.24)", "conduction_bottom_at": "zone-boundary point k = (0, 0, 0.5)", "valence_spin_splitting_meV": 0, "valence_spin_splitting_coefficient_α_eV_Å": 0, "conduction_spin_splitting_meV": 0, "conduction_spin_splitting_coefficient_α_eV_Å": 0}, "structure": {"cell": {"a": 14.733, "b": 4.197, "c": 5.698, "beta": 108.32}, "sites": [["Bi", "4i", 0.1441, 0, 0.2386], ["Se", "4i", 0.2165, 0, 0.7373], ["Se", "4i", 0.4946, 0, 0.7031]], "relaxed_in": "r²SCAN+rVV10", "starting_structure": "a calculated one from the Alexandria database"}, "ground_state": {"method": "r²SCAN+rVV10", "program": "dft", "energy_above_hull_meV_per_atom": 40, "magnetic_order": "none"}, "notes_on_the_results": {"notes": ["In so narrow a gap the coupling may have inverted the bands, which this calculation doesn't check.", "Without the coupling, neither edge is a threefold level that lies clear of the other bands, so no split-off energy is given.", "The remaining notes are on the crystal's structure and ground state.", "The crystal's relaxation began in space group P-1 with 6 atoms in the primitive cell, and ended within 0.03 Å of the higher symmetry of space group C2/m.", "Another structure of this formula, one from the Materials Project in space group C2/m too but with its atoms arranged differently, lies 25 meV per atom below the crystal."]}, "run_times": {"this_property": ["r²SCAN single point, 2 runs (6 atoms): 8 s (60 k-points) and 20 s (270 k-points) on 4 vCPUs (AMD EPYC).", "r²SCAN single point with band energies (6 atoms, 144 k-points, bands at 436 k-points): 11 s on 16 vCPUs (AMD EPYC).", "r²SCAN single point with band energies, 3 runs (6 atoms, 144 k-points): from 17 s (bands at 60 k-points) to 18 s (bands at 15 k-points) on 4 vCPUs (AMD EPYC), summing to 53 s.", "r²SCAN+SOC single point with band energies (6 atoms, 112 k-points, with a search for the band edges over many further k-points): 14 s on 16 vCPUs (AMD EPYC).", "Together these used 12 vCPU-minutes."]}}